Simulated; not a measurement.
{"material": "Hf0.5Zr0.5O2 with Ga on 6.25% of the cation sites and compensating vacancies on 1.56% of the O sites, as a (111) film at +1% biaxial strain", "wanted": "its permittivity, stiffness and piezoelectric constants", "series": ["Hf0.5Zr0.5O2 with 2 X on cation sites and 1 anion vacancy, in a cell of 32 formula units, as a (111) film at +1% strain: the element X changes", "Hf0.5Zr0.5O2 with 2 Ga on cation sites and 1 anion vacancy, in a cell of 32 formula units, as a (111) film: the strain changes", "Fluorite oxides with 2 Ga on cation sites and 1 anion vacancy, in a cell of 32 formula units, as a (111) film at +1% strain: the host changes"], "method": "Plane-wave PAW DFT in our DFT code, at 0 K, in a neutral periodic cell of 32 formula units, Hf15Zr15Ga2O63, with a smooth cutoff centred at 570 eV (510 in HSE06). Structures were searched with the learned potential PET-MAD, and relaxed on the forces of r²SCAN+rVV10. The cations are in one fixed quasi-random arrangement. Vacancies and guest anions are on the lowest sites that a search of each stress-free phase found. The search for the tetragonal phase leans against forms in which Hf and Zr lose their eighth bond, so such a form can lie lower. The film is a bulk cell with no surfaces, whose plane is held at this strain from the same composition's stress-free polar phase (positive is tensile). It can stretch and shear out of that plane. The other phases are clamped to that plane, each in the lowest of the orientations that fit it best. One that wasn't found may last in an orientation that fits less well. Values in r²SCAN, PBEsol and LDA are each relaxed again in that functional, on its own lattice. Gaps are between the last filled and the first empty level on four k-points that include Γ, after a search for lower electronic states, and HSE06's are on the r²SCAN+rVV10 structures. Optical permittivities and Born charges are by perturbation theory, on k-points that our DFT code refines. The ions' harmonic response, the stiffness and the Berry phases are by finite differences on the k-point (¼, ¼, ¼).", "definitions": "Permittivities are relative and at fixed strain, stiffnesses are at fixed field, and piezoelectric constants are the proper ones. All are those of one domain, with no part from moving walls, hopping defects or a change of phase. Axes 1, 2 and 3 are x, y and z, which lie along or near each cell's a, b and c. In the polar phase a is the long axis, and c points along the polarisation as counted from the fluorite structure. The tetragonal phase has a cell like the fluorite's, and its fourfold axis is that of its largest shift, which is usually a. d33f is along the normal of the film, with the plane across it clamped. A mean is a third of the trace. Stiffnesses are the slopes of the stress in the strained state, and C13 is that of σ3. The effective polar frequency is that at which one vibration with all the Born charges' strength would give the ions' part of the permittivity. The shifts are means along axis 3, for a field or a strain along it, and linearity is tested only there. Coordinations are Hoppe's effective ones.", "known_errors": ["Mean errors of r²SCAN+rVV10 against measurements at room temperature, with marks that were set beforehand: monoclinic and polar fluorites' static permittivity, 17% on 4 values (mark 25%); bulk yttria-stabilised zirconia's static permittivity, 21% on 4 values (mark 20%) and 44% on 1 change with doping, which misses; doped tetragonal and cubic films' static permittivity, 41% on 6 values (mark 25%), which misses; yttria-stabilised zirconia's optical permittivity, 9% on 1 value (mark 10%).", "For HfO2 and its alloys alone, the sizes were off by these amounts: static permittivity −31 to +145% (8 values).", "For ZrO2 and its alloys alone, the sizes were off by these amounts: static permittivity −11 to +27% (6 values); optical permittivity +9% (1 value).", "Laboratories differ by up to about half on these permittivities. Stiffnesses, piezoelectric constants, strained films and uncompensated vacancies weren't checked against measurements.", "Against denser k-meshes, in one or two doped cells, the semilocal permittivities, stiffnesses and e33 moved by 0.2% at most, and the shears' e by under 2%, but the one k-point splits tetragonal HfO2's two equal principal values by up to 6%.", "In 16 polar cells VASP, along our DFT code's patterns of shifts, differed on average by 2.9% in the ions' part of ε33, 3.7% in e33 and 0.6% in C33.", "In 3 doped hafnias, the standard deviation between two or three quasi-random arrangements was 0 to 2% in the monoclinic phase's mean static permittivity, 1 to 5% in the polar one's, 18 to 39% in the tetragonal one's and 7 to 43% in e33.", "In 5 doped zirconias, the standard deviation between two or three quasi-random arrangements was 0 to 1% in the monoclinic phase's mean static permittivity, 1 to 10% in the polar one's, 2 to 7% in the tetragonal one's and 3 to 32% in e33."], "doubts": ["Some of these results are doubtful; see the notes after them."], "phases": {"polar orthorhombic (Pca2₁)": {"mean_static_permittivity": {"r²SCAN+rVV10": 24.7, "r²SCAN": 25.6, "PBEsol": 25.9, "LDA": 24.7}, "static_permittivity_normal_to_the_film": {"r²SCAN+rVV10": 25.1, "r²SCAN": 25.9, "PBEsol": 26.2, "LDA": 25.0}, "static_permittivity_11_22_33": {"r²SCAN+rVV10": [20.5, 26.0, 27.7], "r²SCAN": [20.8, 27.4, 28.6], "PBEsol": [21.7, 27.7, 28.4], "LDA": [20.7, 25.9, 27.4]}, "mean_optical_permittivity": {"r²SCAN+rVV10": 4.83, "r²SCAN": 4.8, "PBEsol": 5.26, "LDA": 5.26}, "e33_C_per_m2": {"r²SCAN+rVV10": -1.22, "r²SCAN": -1.18, "PBEsol": -1.18, "LDA": -1.24}, "e31_C_per_m2": {"r²SCAN+rVV10": -1.9, "r²SCAN": -2.34, "PBEsol": -1.82, "LDA": -1.19}, "e32_C_per_m2": {"r²SCAN+rVV10": -1.62, "r²SCAN": -1.67, "PBEsol": -1.56, "LDA": -1.46}, "e15_C_per_m2": {"r²SCAN+rVV10": -0.3, "r²SCAN": -0.4, "PBEsol": -0.3, "LDA": -0.18}, "e24_C_per_m2": {"r²SCAN+rVV10": 0.84, "r²SCAN": 0.82, "PBEsol": 0.86, "LDA": 0.92}, "d33f_pm_per_V": {"r²SCAN+rVV10": -1.84, "r²SCAN": -2.27, "PBEsol": -1.68, "LDA": -0.99}, "C11_C22_C33_GPa": {"r²SCAN+rVV10": [313, 378, 388], "r²SCAN": [283, 372, 385], "PBEsol": [307, 362, 372], "LDA": [347, 385, 390]}, "C23_C13_C12_GPa": {"r²SCAN+rVV10": [127, 93, 118], "r²SCAN": [124, 81, 104], "PBEsol": [123, 94, 118], "LDA": [133, 112, 139]}, "C44_C55_C66_GPa": {"r²SCAN+rVV10": [75, 65, 103], "r²SCAN": [74, 57, 97], "PBEsol": [71, 62, 99], "LDA": [73, 70, 108]}, "gap_eV": {"r²SCAN+rVV10": 3.96, "r²SCAN": 3.99, "PBEsol": 3.53, "LDA": 3.52, "HSE06": 5.09}, "lattice_constants_A": {"r²SCAN+rVV10": [5.271, 5.041, 5.071], "r²SCAN": [5.29, 5.052, 5.084], "PBEsol": [5.262, 5.036, 5.064], "LDA": [5.211, 4.999, 5.021]}, "what_explains_them_in_r²SCAN+rVV10": {"angles_deg": [90.9, 90.7, 90.7], "volume_per_cation_site_A3": 33.67, "density_g_per_cm3": 8.003, "by_element": {"Ga": {"coordination": 5.0, "bond_A": 1.973, "bader_charge_e": 2.0, "mean_born_charge_e": 3.49, "shift_against_O_pm_per_MV_per_cm": 0.86, "shift_against_O_pm_per_percent_of_strain": -1.34}, "Hf": {"coordination": 6.6, "bond_A": 2.132, "bader_charge_e": 2.73, "mean_born_charge_e": 5.21, "shift_against_O_pm_per_MV_per_cm": 0.97, "shift_against_O_pm_per_percent_of_strain": -0.86}, "Zr": {"coordination": 6.5, "bond_A": 2.14, "bader_charge_e": 2.69, "mean_born_charge_e": 5.29, "shift_against_O_pm_per_MV_per_cm": 0.99, "shift_against_O_pm_per_percent_of_strain": -0.95}, "O": {"coordination": 3.3, "bond_A": 2.126, "bader_charge_e": -1.35, "mean_born_charge_e": -2.61}}, "mean_stress_in_the_plane_GPa": 2.8, "anions'_mean_polar_shift_A": 0.242, "vacancies'_and_guest_anions'_sites": [{"what": "anion vacancy", "bonded_sites": ["Ga", "Zr", "Zr"], "nearest_dopant_A": 2.1}], "effective_polar_frequency_per_cm": 288, "ions'_part_of_the_permittivity_33": {"linear": 23.0, "between fields of ±1 MV/cm": 23.0}, "with_the_ions_clamped": {"e33_C_per_m2": 0.57, "C33_GPa": 433}, "ions'_part_of_e33_C_per_m2": {"linear": -1.79, "between strains of ±0.5%": -1.79}}}, "tetragonal (P4₂/nmc)": {"orientation": "It has its fourfold axis at about 55° to the film's normal.", "mean_static_permittivity": {"r²SCAN+rVV10": 35.7, "r²SCAN": 36.8, "PBEsol": 35.9, "LDA": 35.0}, "static_permittivity_normal_to_the_film": {"r²SCAN+rVV10": 33.0, "r²SCAN": 33.4, "PBEsol": 33.5, "LDA": 31.9}, "static_permittivity's_principal_values": {"r²SCAN+rVV10": [19.3, 41.2, 46.8], "r²SCAN": [19.4, 42.1, 49.0], "PBEsol": [20.6, 41.1, 46.0], "LDA": [20.3, 39.4, 45.3]}, "mean_optical_permittivity": {"r²SCAN+rVV10": 4.84, "r²SCAN": 4.81, "PBEsol": 5.27, "LDA": 5.28}, "gap_eV": {"r²SCAN+rVV10": 4.65, "r²SCAN": 4.67, "PBEsol": 4.13, "LDA": 4.14, "HSE06": 5.78}, "lattice_constants_A": {"r²SCAN+rVV10": [5.198, 5.076, 5.067], "r²SCAN": [5.218, 5.088, 5.077], "PBEsol": [5.184, 5.073, 5.06], "LDA": [5.131, 5.032, 5.022]}, "share_of_Hf_and_Zr_with_eight_bonds_of_those_that_vacancies_allow": {"r²SCAN+rVV10": 0.53, "r²SCAN": 0.53, "PBEsol": 0.53, "LDA": 0.61}, "what_explains_them_in_r²SCAN+rVV10": {"angles_deg": [90.5, 91.6, 91.1], "volume_per_cation_site_A3": 33.4, "density_g_per_cm3": 8.068, "by_element": {"Ga": {"coordination": 4.0, "bond_A": 1.897, "bader_charge_e": 1.99, "mean_born_charge_e": 3.29, "shift_against_O_pm_per_MV_per_cm": 1.26}, "Hf": {"coordination": 6.4, "bond_A": 2.125, "bader_charge_e": 2.73, "mean_born_charge_e": 5.21, "shift_against_O_pm_per_MV_per_cm": 1.54}, "Zr": {"coordination": 6.5, "bond_A": 2.145, "bader_charge_e": 2.69, "mean_born_charge_e": 5.33, "shift_against_O_pm_per_MV_per_cm": 1.6}, "O": {"coordination": 3.2, "bond_A": 2.119, "bader_charge_e": -1.35, "mean_born_charge_e": -2.61}}, "mean_stress_in_the_plane_GPa": 1.7, "anions'_mean_tetragonal_shift_along_a_b_c_A": [0.29, 0.01, 0.04], "vacancies'_and_guest_anions'_sites": [{"what": "anion vacancy", "bonded_sites": ["Ga", "Hf", "Hf", "Hf"], "nearest_dopant_A": 2.4}], "effective_polar_frequency_per_cm": 231, "ions'_part_of_the_permittivity_33": {"linear": 36.9, "between fields of ±1 MV/cm": 37.5}}}, "monoclinic (P2₁/c)": {"not_found": "It relaxed to a structure nearer to the tetragonal phase. It ended 0.28 Å rms from the pure tetragonal phase, with 2 atoms over 0.7 Å from its sites, and 21% of the way to the polar phase."}}, "changes": {"from": "Hf0.5Zr0.5O2 with Ga on 6.25% of the cation sites and compensating vacancies on 1.56% of the O sites, as a (111) film at 0% biaxial strain", "the polar phase's static permittivity normal to the film": {"r²SCAN+rVV10": -0.3, "r²SCAN": -0.3, "PBEsol": -0.5, "LDA": -0.5, "methods_agree_on_the_sign": "yes"}, "the polar phase's e33, in C/m²": {"r²SCAN+rVV10": 0.07, "r²SCAN": 0.0, "PBEsol": 0.05, "LDA": 0.05, "methods_agree_on_the_sign": "too close to tell"}, "the polar phase's d33 with its plane clamped, in pm/V": {"r²SCAN+rVV10": 1.39, "r²SCAN": 1.77, "PBEsol": 1.36, "LDA": 1.09, "methods_agree_on_the_sign": "yes"}, "the tetragonal phase's static permittivity normal to the film, with its fourfold axis at about 55° to the film's normal": {"r²SCAN+rVV10": -17.0, "r²SCAN": -11.9, "PBEsol": -23.8, "LDA": -8.0, "methods_agree_on_the_sign": "yes", "note": "In at least one method the other case's tetragonal cell is far from its pure phase."}}, "r²SCAN+rVV10_structure_of_the_polar_phase": {"cell_A": [[10.541, -0.072, -0.081], [-0.051, 10.082, -0.081], [-0.051, -0.072, 10.141]], "fractional_positions": {"Ga": "0.9972 0.9929 0.9891; 0.7755 0.5071 0.7333", "Hf": "0.9856 0.9902 0.5001; 0.0172 0.7637 0.2423; 0.9872 0.4921 0.4978; 0.0068 0.2555 0.7491; 0.7343 0.7561 0.5027; 0.7380 0.2643 0.5094; 0.5158 0.7520 0.7495; 0.5175 0.7529 0.2483; 0.4754 0.4907 0.0047; 0.4855 0.4906 0.5041; 0.5105 0.2575 0.7479; 0.2697 0.9910 0.2519; 0.2370 0.7573 0.0022; 0.2335 0.7580 0.5011; 0.2288 0.2525 0.0007", "Zr": "0.0134 0.7599 0.7525; 0.9786 0.4914 0.9956; 0.0161 0.2533 0.2491; 0.7661 0.9925 0.7531; 0.7604 0.9859 0.2615; 0.7378 0.7523 0.9904; 0.7678 0.4929 0.2546; 0.7246 0.2779 0.9848; 0.4892 0.9899 0.0028; 0.4850 0.9901 0.5045; 0.5203 0.2574 0.2543; 0.2653 0.9911 0.7557; 0.2608 0.4938 0.7506; 0.2643 0.4898 0.2543; 0.2353 0.2567 0.5032", "O": "0.8641 0.8561 0.8693; 0.8853 0.8589 0.6214; 0.8637 0.8515 0.3716; 0.8958 0.8985 0.1179; 0.9304 0.5962 0.8217; 0.8201 0.5918 0.5669; 0.9373 0.5926 0.3196; 0.8193 0.5962 0.0797; 0.8468 0.3746 0.8616; 0.8908 0.3583 0.6194; 0.8658 0.3564 0.3730; 0.8791 0.3439 0.1161; 0.9188 0.1058 0.8558; 0.8242 0.0978 0.5840; 0.9290 0.0915 0.3258; 0.6139 0.8881 0.8745; 0.6353 0.8938 0.6255; 0.6158 0.8912 0.3761; 0.6451 0.8855 0.1250; 0.6818 0.6491 0.8162; 0.5677 0.6610 0.5698; 0.6826 0.6573 0.3243; 0.5662 0.6571 0.0706; 0.5914 0.3800 0.8873; 0.6414 0.3995 0.6388; 0.6173 0.3920 0.3835; 0.6304 0.3983 0.1291; 0.6749 0.1553 0.8233; 0.5707 0.1624 0.5735; 0.6867 0.1570 0.3324; 0.6006 0.1431 0.0857; 0.3649 0.8552 0.8774; 0.3848 0.8546 0.6276; 0.3648 0.8553 0.3762; 0.3942 0.8578 0.1267; 0.4297 0.5912 0.8256; 0.3189 0.5914 0.5705; 0.4351 0.5887 0.3232; 0.3136 0.5904 0.0766; 0.3495 0.3584 0.8765; 0.3861 0.3590 0.6270; 0.3671 0.3551 0.3781; 0.3844 0.3509 0.1265; 0.4308 0.0946 0.8303; 0.3219 0.0927 0.5778; 0.4368 0.0905 0.3250; 0.3243 0.0928 0.0753; 0.1134 0.8970 0.8842; 0.1352 0.8944 0.6270; 0.1138 0.8938 0.3775; 0.1511 0.8803 0.1342; 0.1807 0.6606 0.8243; 0.0708 0.6579 0.5739; 0.1809 0.6590 0.3221; 0.0635 0.6604 0.0679; 0.1026 0.3875 0.8745; 0.1341 0.3915 0.6250; 0.1166 0.3917 0.3758; 0.1326 0.3881 0.1241; 0.1754 0.1560 0.8228; 0.0691 0.1544 0.5773; 0.1828 0.1554 0.3252; 0.0659 0.1438 0.0771"}}, "notes_on_the_results": {"doubts": ["In every method the tetragonal cell has distorted with the cell's own period, and only 53 to 61% of the Hf and Zr that could have eight bonds keep them. That can halve its permittivity."]}, "run_times": ["one phase's search with PET-MAD, and its r²SCAN+rVV10 relaxations in our DFT code, 3 runs (95 atoms): 739 to 1,021 s each on 4 vCPUs (AMD EPYC).", "one phase's search with PET-MAD, and its r²SCAN+rVV10 relaxations in our DFT code, 3 runs (95 atoms): 730 to 1,269 s each on 8 vCPUs (AMD EPYC).", "one phase's r²SCAN+rVV10 relaxations in our DFT code as a clamped film, with starts and steps from PET-MAD, 3 runs (95 atoms): 191 to 556 s each on 8 vCPUs (AMD EPYC).", "r²SCAN+rVV10 relaxations and responses to fields and strains, for 2 phases, in our DFT code (95 atoms): 2,666 s on 16 vCPUs (AMD EPYC).", "the phases relaxed again in r²SCAN, in our DFT code, with steps from PET-MAD (95 atoms): 187 s on 8 vCPUs (AMD EPYC).", "r²SCAN relaxations and responses to fields and strains, for 2 phases, in our DFT code (95 atoms): 1,395 s on 16 vCPUs (AMD EPYC).", "the phases relaxed again in PBEsol, in our DFT code, with steps from PET-MAD (95 atoms): 113 s on 8 vCPUs (AMD EPYC).", "PBEsol relaxations and responses to fields and strains, for 2 phases, in our DFT code (95 atoms): 1,165 s on 16 vCPUs (AMD EPYC).", "the phases relaxed again in LDA, in our DFT code, with steps from PET-MAD (95 atoms): 157 s on 8 vCPUs (AMD EPYC).", "LDA relaxations and responses to fields and strains, for 2 phases, in our DFT code (95 atoms): 973 s on 16 vCPUs (AMD EPYC).", "HSE06 single points in our DFT code, with a search for lower electronic states (95 atoms): 19 s on one H200."]}